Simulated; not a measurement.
{"material": "amorphous SiO₂/largely crystalline HfO₂ with an oxide layer of 75% Dy and 25% Sm", "family": "dipole layers between amorphous silica and largely crystalline hafnia", "design": {"dopant": "Dy", "codopant": "Sm", "share": 25}, "added_cations_1e14_per_cm2": {"Dy": 5.44, "Sm": 1.81}, "method": "Learned potentials made this structure. NEP89 quenched the two films, and PET-MAD relaxed them, and then, with every mass set to 25 u, melted the middle of the stack at 5000 K, held it at 3200 K for 4.5 ps, cooled it to 1400 K in 9 ps and then to 100 K, and relaxed it. r²SCAN in our DFT code at 500 eV (PAW, Γ point, dipole correction) then relaxed it for up to 12 steps, towards 0.12 eV/Å. Atoms tagged 0 stayed where the potentials put them, and those tagged 2 moved as one body. The undoped stacks' and crystalline oxides' values were calculated beforehand in our DFT code, with the same PAW files. A threshold shift is the vacuum step of a blank, which is the same stack with a layer of HfO₂, less this stack's. The learned potential is poor for open 4f shells, so it melted Y in place of Dy, and only the DFT relaxation tells the two apart. There Dy is trivalent, with its 4f electrons held in the core, so their levels are left out of the gap. The learned potential is poor for open 4f shells, so it melted Y in place of Sm, and only the DFT relaxation tells the two apart. There Sm is trivalent, with its 4f electrons held in the core, so their levels are left out of the gap.", "check_against_measurements": "This method missed its check: for six elements, differences between mean shifts were 0.32 V off, where 0.25 was allowed and predicting no change gives 0.44. That supports a large change's direction, and not its size. The other quantities are unchecked. Measured with Dy alone, in other stacks: about −0.25 V from a 1 nm cap, of which an unknown share reached the interface (Van Elshocht et al., Journal of Vacuum Science and Technology B 27, 209, 2009). No measured shift was compared for Sm.", "limits": "There is no silicon channel, gate metal or fixed charge, and the layer was put at the interface by hand. The potentials have no explicit long-range electrostatics. PET-MAD's energies favour large dipoles more than r²SCAN's do, so it probably exaggerates differences between layers. The slab's free faces can set its gap. The melt's height is fixed by an assumed volume for each oxide, which the added thickness mostly repeats.", "note": "This is one small glass. Its step scatters from glass to glass by 0.6 to 1.2 V, depending on the layer, so only the mean of many is a prediction. A state's shares are as our DFT code divides it among the atoms, and another division would give other shares.", "caution": "Some of these results are doubtful; see the notes after them.", "zero_of_the_shifts": "The blank only adds HfO₂ to HfO₂, which should shift nothing, yet its vacuum step lies 0.26 ± 0.05 V from that of the stack with no layer, for an unknown cause. So the zero of these shifts is unsure by about that much, and those from the blank were mostly more negative than the measured ones.", "threshold_shift_of_all_cells_V": {"mean": -0.396, "standard_error": 0.062, "cells": 128, "mean_from_the_stack_with_no_layer": -0.131}, "r2SCAN": {"vacuum_step_hafnia_less_silica_eV": -1.099, "slab_gap_eV": 4.209, "highest_filled_state_shares": {"Si": 0.0, "O": 0.95, "Hf": 0.05, "Dy": 0.0, "Sm": 0.0}, "lowest_empty_state_shares": {"Si": 0.0, "O": 0.4, "Hf": 0.58, "Dy": 0.01, "Sm": 0.01}, "threshold_shift_V": -0.993, "largest_force_left_eV_per_angstrom": 0.105, "dopants": {"Dy": {"effective_coordination_number": 5.58, "oxygen_bond_angstrom": 2.281, "share_of_its_oxygens_on_Si": 0.5, "share_of_its_oxygens_on_Hf": 0.5}, "Sm": {"effective_coordination_number": 6.63, "oxygen_bond_angstrom": 2.418, "share_of_its_oxygens_on_Si": 0.42, "share_of_its_oxygens_on_Hf": 0.58}}, "Si_O_Si_bridges": 42, "oxygens_on_one_Si": 12, "O_O_bonds": 0}, "structure_from_the_learned_potentials": {"cell_angstrom": [10.5, 10.5, 29.0], "elements": "Si O Si Si Si O O O O Si O O Si O O O O O Si O O Si O O Si Si O Si O Si O O O O Si O O Si O Si O O O Si Si O Si Si Si O Si O O O Si O O O O O O O O Si O O O O O Si O O O Hf Hf Hf Hf Hf Hf O Hf O Hf O O O O O Hf Hf O O O O Hf O O O Hf O O O O O Hf O O O O Hf Hf Hf Hf O O O O O O O O Hf O Hf O O O Hf O O O O Hf O O O O Hf O Hf O O Hf O O O Dy Sm O Dy Sm O O Dy O O O Dy O O Dy Dy O O", "tags": "11110110001110111110001100100110001001000111100100111100011001000011011112122121111121212221122221111212121121221211221111211221112211222222122211111111111111111111", "positions_angstrom": [[0.478, 7.765, 11.184], [8.715, 10.183, 11.938], [7.694, 8.92, 11.906], [2.659, 7.867, 9.313], [8.864, 7.868, 6.351], [10.054, 1.97, 11.811], [0.92, 4.063, 12.106], [5.533, 2.681, 6.688], [7.373, 4.471, 6.048], [2.384, 2.802, 8.904], [4.896, 0.669, 13.729], [9.273, 3.966, 10.349], [5.224, 5.153, 11.858], [10.433, 10.126, 8.579], [3.306, 9.363, 9.372], [8.655, 1.203, 9.768], [9.882, 7.654, 9.978], [4.892, 0.222, 10.894], [8.381, 7.461, 9.416], [9.747, 3.645, 5.4], [7.304, 3.575, 8.492], [9.928, 2.061, 5.78], [5.836, 6.535, 12.428], [0.341, 7.968, 14.487], [4.35, 5.27, 8.808], [6.373, 3.944, 7.199], [3.21, 1.622, 9.655], [0.784, 9.171, 7.567], [3.167, 4.187, 8.689], [3.186, 5.052, 14.056], [2.273, 3.968, 14.849], [6.188, 0.344, 5.67], [8.029, 0.079, 7.515], [1.421, 7.861, 8.253], [0.139, 3.316, 10.971], [2.064, 2.247, 7.441], [4.922, 0.519, 8.022], [7.116, 2.989, 13.196], [10.311, 8.581, 6.43], [8.949, 4.845, 6.181], [3.718, 6.763, 8.888], [3.86, 4.662, 12.604], [8.337, 7.991, 13.049], [8.509, 4.534, 9.048], [4.111, 0.285, 9.454], [1.906, 10.106, 6.884], [2.13, 1.106, 6.307], [8.678, 1.187, 11.382], [5.07, 1.144, 6.522], [5.334, 5.141, 7.54], [4.912, 10.197, 12.453], [6.302, 9.343, 12.566], [6.498, 4.188, 12.27], [7.893, 5.928, 9.618], [7.746, 10.481, 5.909], [3.649, 1.097, 5.724], [9.071, 6.394, 5.676], [5.075, 5.035, 10.25], [8.547, 3.615, 13.596], [9.815, 1.931, 7.409], [0.899, 1.515, 5.309], [6.259, 2.881, 14.564], [9.45, 4.824, 7.738], [9.256, 0.728, 8.348], [8.181, 7.773, 7.836], [7.981, 8.925, 5.47], [4.418, 5.568, 14.968], [7.367, 1.78, 12.136], [8.751, 1.072, 5.192], [0.58, 6.533, 13.797], [7.466, 8.381, 10.396], [0.998, 2.949, 9.679], [5.056, 7.742, 16.546], [7.033, 9.176, 23.379], [10.093, 7.666, 18.443], [8.783, 6.592, 22.28], [5.28, 1.34, 22.277], [6.782, 2.547, 18.979], [5.281, 6.589, 22.281], [2.213, 6.379, 13.785], [6.962, 5.711, 19.617], [8.202, 4.023, 19.652], [7.038, 7.75, 16.881], [7.573, 3.11, 17.137], [1.78, 10.471, 23.748], [8.932, 6.503, 20.039], [0.036, 5.183, 21.801], [0.056, 2.865, 18.917], [0.032, 9.178, 23.38], [1.781, 6.59, 22.284], [0.028, 10.432, 21.796], [9.4, 9.352, 19.558], [7.089, 5.886, 17.644], [3.53, 10.428, 21.793], [0.032, 3.926, 23.382], [7.033, 2.453, 21.99], [1.779, 2.777, 23.805], [2.401, 1.684, 17.103], [7.511, 9.988, 19.67], [7.047, 6.314, 15.069], [2.984, 3.448, 18.954], [8.783, 8.027, 23.807], [0.063, 5.67, 18.073], [5.281, 10.468, 23.75], [9.077, 1.845, 16.84], [0.033, 7.709, 21.989], [10.38, 0.444, 17.687], [5.173, 2.026, 17.45], [8.78, 10.469, 23.754], [3.688, 1.464, 18.788], [8.783, 1.341, 22.279], [3.532, 9.176, 23.378], [0.011, 0.849, 19.65], [1.781, 8.03, 23.808], [5.452, 1.282, 20.012], [1.27, 8.544, 17.899], [7.034, 10.426, 21.794], [3.531, 7.702, 21.992], [5.16, 6.477, 20.177], [3.474, 10.0, 18.136], [7.47, 0.643, 18.032], [3.342, 8.071, 17.44], [0.031, 2.46, 21.987], [1.624, 10.414, 16.745], [3.169, 6.088, 17.865], [7.032, 7.703, 21.99], [8.778, 5.218, 23.751], [3.53, 5.238, 19.65], [10.177, 5.389, 14.432], [6.862, 8.334, 18.809], [5.282, 2.776, 23.804], [3.528, 5.176, 21.798], [10.16, 4.685, 19.743], [1.899, 1.121, 20.094], [7.029, 5.177, 21.796], [3.531, 2.453, 21.99], [5.28, 5.218, 23.754], [3.53, 3.925, 23.381], [8.783, 2.777, 23.807], [1.779, 1.342, 22.276], [0.693, 0.149, 14.979], [5.282, 8.028, 23.804], [7.032, 3.924, 23.379], [1.781, 5.22, 23.76], [8.365, 0.934, 15.274], [1.71, 5.963, 20.198], [1.667, 3.835, 17.147], [6.07, 4.561, 16.183], [3.867, 8.991, 12.802], [6.086, 0.89, 15.633], [5.304, 7.686, 14.232], [2.783, 8.963, 15.73], [6.865, 9.17, 15.361], [8.13, 5.806, 13.236], [10.492, 6.613, 12.251], [10.462, 2.987, 16.111], [9.066, 8.171, 16.825], [1.897, 9.329, 13.661], [0.675, 9.162, 11.914], [8.588, 1.332, 20.194], [9.104, 9.343, 14.802], [0.206, 3.233, 13.976], [5.611, 4.178, 19.144], [1.963, 7.335, 10.666]]}, "structure_after_r2SCAN": {"cell_angstrom": [10.5, 10.5, 29.0], "elements": "Si O Si Si Si O O O O Si O O Si O O O O O Si O O Si O O Si Si O Si O Si O O O O Si O O Si O Si O O O Si Si O Si Si Si O Si O O O Si O O O O O O O O Si O O O O O Si O O O Hf Hf Hf Hf Hf Hf O Hf O Hf O O O O O Hf Hf O O O O Hf O O O Hf O O O O O Hf O O O O Hf Hf Hf Hf O O O O O O O O Hf O Hf O O O Hf O O O O Hf O O O O Hf O Hf O O Hf O O O Dy Sm O Dy Sm O O Dy O O O Dy O O Dy Dy O O", "tags": "11110110001110111110001100100110001001000111100100111100011001000011011112122121111121212221122221111212121121221211221111211221112211222222122211111111111111111111", "positions_angstrom": [[0.455, 7.736, 11.082], [8.698, 10.213, 12.001], [7.702, 8.928, 11.901], [2.666, 7.873, 9.31], [8.864, 7.868, 6.351], [10.05, 1.981, 11.779], [0.912, 4.095, 12.035], [5.533, 2.681, 6.688], [7.373, 4.471, 6.048], [2.384, 2.802, 8.904], [4.886, 0.55, 13.74], [9.253, 3.965, 10.326], [5.214, 5.147, 11.803], [10.433, 10.126, 8.579], [3.31, 9.371, 9.378], [8.65, 1.184, 9.766], [9.907, 7.566, 9.856], [4.95, 0.292, 10.844], [8.376, 7.447, 9.399], [9.747, 3.645, 5.4], [7.304, 3.575, 8.492], [9.928, 2.061, 5.78], [5.793, 6.547, 12.332], [0.356, 8.02, 14.342], [4.35, 5.27, 8.808], [6.373, 3.944, 7.199], [3.192, 1.619, 9.66], [0.784, 9.171, 7.567], [3.167, 4.187, 8.689], [3.12, 5.04, 13.905], [2.223, 3.941, 14.692], [6.188, 0.344, 5.67], [8.029, 0.079, 7.515], [1.421, 7.861, 8.253], [0.125, 3.328, 10.921], [2.064, 2.247, 7.441], [4.922, 0.519, 8.022], [7.087, 2.973, 13.166], [10.311, 8.581, 6.43], [8.949, 4.845, 6.181], [3.718, 6.763, 8.888], [3.82, 4.637, 12.476], [8.331, 7.982, 13.023], [8.492, 4.547, 9.039], [4.113, 0.296, 9.444], [1.906, 10.106, 6.884], [2.13, 1.106, 6.307], [8.668, 1.191, 11.376], [5.07, 1.144, 6.522], [5.334, 5.141, 7.54], [4.91, 10.208, 12.378], [6.275, 9.32, 12.488], [6.468, 4.198, 12.278], [7.854, 5.929, 9.612], [7.746, 10.481, 5.909], [3.649, 1.097, 5.724], [9.071, 6.394, 5.676], [5.119, 4.993, 10.201], [8.517, 3.599, 13.551], [9.815, 1.931, 7.409], [0.899, 1.515, 5.309], [6.213, 2.795, 14.501], [9.45, 4.824, 7.738], [9.256, 0.728, 8.348], [8.181, 7.773, 7.836], [7.981, 8.925, 5.47], [4.323, 5.562, 14.843], [7.338, 1.802, 12.067], [8.751, 1.072, 5.192], [0.54, 6.555, 13.692], [7.529, 8.422, 10.374], [0.976, 2.938, 9.638], [5.058, 7.696, 16.556], [6.857, 9.154, 23.117], [10.133, 7.504, 18.308], [8.607, 6.57, 22.018], [5.105, 1.318, 22.016], [6.588, 2.446, 18.854], [5.105, 6.568, 22.019], [2.166, 6.368, 13.648], [6.814, 5.744, 19.355], [7.989, 3.933, 19.501], [7.079, 7.571, 16.657], [7.439, 2.865, 17.042], [1.604, 10.449, 23.487], [8.835, 6.376, 19.822], [-0.14, 5.162, 21.539], [-0.288, 2.648, 18.647], [-0.144, 9.157, 23.118], [1.605, 6.568, 22.023], [-0.147, 10.411, 21.534], [9.322, 9.211, 19.322], [7.15, 5.693, 17.418], [3.354, 10.406, 21.532], [-0.144, 3.905, 23.12], [6.857, 2.431, 21.728], [1.604, 2.755, 23.543], [2.211, 1.742, 16.927], [7.385, 9.747, 19.474], [6.955, 6.327, 14.961], [2.734, 3.506, 18.824], [8.607, 8.006, 23.545], [-0.015, 5.454, 17.933], [5.105, 10.447, 23.488], [9.146, 1.934, 16.768], [-0.143, 7.687, 21.728], [10.284, 0.294, 17.41], [4.99, 2.099, 17.283], [8.604, 10.448, 23.492], [3.456, 1.513, 18.595], [8.607, 1.319, 22.018], [3.356, 9.154, 23.116], [-0.164, 0.641, 19.415], [1.606, 8.008, 23.546], [5.142, 1.372, 19.851], [1.223, 8.49, 17.705], [6.858, 10.404, 21.532], [3.355, 7.681, 21.73], [4.98, 6.485, 19.909], [3.346, 10.042, 17.884], [7.049, 0.365, 17.913], [3.268, 8.059, 17.236], [-0.145, 2.439, 21.725], [1.592, 10.418, 16.534], [2.995, 6.006, 17.535], [6.857, 7.681, 21.729], [8.603, 5.197, 23.49], [3.338, 5.314, 19.41], [10.148, 5.416, 14.348], [6.899, 7.987, 18.703], [5.106, 2.755, 23.542], [3.352, 5.154, 21.536], [9.886, 4.476, 19.547], [1.701, 1.081, 19.84], [6.853, 5.155, 21.534], [3.355, 2.432, 21.729], [5.104, 5.196, 23.492], [3.354, 3.903, 23.12], [8.607, 2.756, 23.545], [1.603, 1.32, 22.014], [0.758, 0.27, 14.748], [5.106, 8.006, 23.543], [6.856, 3.903, 23.118], [1.606, 5.198, 23.499], [8.408, 0.92, 15.226], [1.63, 6.267, 19.923], [1.594, 3.995, 16.927], [5.764, 4.365, 16.234], [3.799, 9.037, 12.566], [6.159, 0.835, 15.652], [5.14, 7.745, 14.156], [2.797, 8.906, 15.506], [6.891, 9.131, 15.292], [8.061, 5.801, 13.222], [10.441, 6.618, 12.156], [10.352, 3.147, 15.962], [9.095, 8.007, 16.694], [1.85, 9.394, 13.44], [0.605, 9.177, 11.724], [8.404, 1.174, 19.919], [9.086, 9.354, 14.755], [0.163, 3.193, 13.853], [5.485, 4.199, 18.812], [1.968, 7.313, 10.65]]}, "notes_on_the_results": {"known_limit": "Where our DFT code holds a lanthanide's 4f shell in the core, it uses pslibrary's PAW files with an added f projector. That projector was set by agreement with VASP, so a repeat in VASP isn't wholly independent. "}, "run_times": ["melt and quench of 2 cells with the learned potential PET-MAD, 64 runs (164 atoms): 2,102 to 5,793 s each on 4 vCPUs (AMD EPYC, Intel Xeon).", "r²SCAN relaxation in our DFT code, 128 runs (164 atoms): 162 to 1,256 s each on 16 vCPUs (AMD EPYC, Intel Xeon).", "HSE06 single point in our DFT code, 4 runs (164 atoms): 432 to 1,277 s each on 16 vCPUs (AMD EPYC, Intel Xeon)."]}